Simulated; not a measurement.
{"formula": "CaMg5Sb4", "space_group": "P-3m1", "property": "electric field gradients and quadrupole couplings", "method": {"name": "r²SCAN+rVV10", "program": "dft", "known_error": "In our tests on 74 crystals, 83 quadrupole couplings of various elements lay typically 10% from the measured ones, and within 25% four times in five, though small ones can be far off."}, "notes": ["The gradients are for atoms at rest. Vzz is the tensor's principal value of largest size. A coupling is the size of eQVzz/h, for the isotope's tabulated quadrupole moment Q (Stone, IAEA, INDC(NDS)-0833, 2021). A site's number counts its element's sites in the structure's order.", "Spin–orbit coupling is left out, which can move the gradients at and beside Sb. In our tests it moved some heavy elements' by next to nothing, and Bi's in Bi₂Se₃ by over half.", "The remaining notes are on the crystal's structure and ground state.", "Without spin–orbit coupling, a narrow gap in r²SCAN+rVV10 of a compound of Sb, Te, Hg or Tl can be too wide as well as too narrow.", "With spin–orbit coupling a gap in r²SCAN+rVV10 is usually too narrow, so it needn't be nearer the real one than the gap without."], "values": {"sites": {"Ca": {"Vzz_1e21_V_per_m2": -0.04, "asymmetry": 0.0, "isotope": "43Ca", "quadrupole_coupling_size_MHz": 0.039, "highest_NQR_line_MHz": 0.008}, "Mg1": {"Vzz_1e21_V_per_m2": 0.124, "asymmetry": 0.0, "isotope": "25Mg", "quadrupole_coupling_size_MHz": 0.597, "highest_NQR_line_MHz": 0.179}, "Mg2": {"Vzz_1e21_V_per_m2": 0.079, "asymmetry": 0.0, "isotope": "25Mg", "quadrupole_coupling_size_MHz": 0.379, "highest_NQR_line_MHz": 0.114}, "Mg3": {"Vzz_1e21_V_per_m2": 0.117, "asymmetry": 0.0, "isotope": "25Mg", "quadrupole_coupling_size_MHz": 0.562, "highest_NQR_line_MHz": 0.169}, "Sb1": {"Vzz_1e21_V_per_m2": 1.45, "asymmetry": 0.0, "Vzz_axis": "along c (towards a neighbouring Mg)", "isotope": "121Sb", "quadrupole_coupling_size_MHz": 19.0, "highest_NQR_line_MHz": 5.7}, "Sb2": {"Vzz_1e21_V_per_m2": 2.53, "asymmetry": 0.0, "Vzz_axis": "along c (towards a neighbouring Mg)", "isotope": "121Sb", "quadrupole_coupling_size_MHz": 33.2, "highest_NQR_line_MHz": 9.97}}}, "structure": {"cell": {"a": 4.599, "c": 14.75}, "sites": [["Ca", "1a", 0, 0, 0], ["Mg", "1b", 0, 0, 0.5], ["Mg", "2d", "1/3", "2/3", 0.1907], ["Mg", "2d", "1/3", "2/3", 0.6769], ["Sb", "2d", "1/3", "2/3", 0.3889], ["Sb", "2d", "1/3", "2/3", 0.874]], "relaxed_in": "r²SCAN+rVV10", "starting_structure": "a calculated one, made by putting other elements into a structure from the Materials Project or the Crystallography Open Database and relaxing it with the learned potential PET-OMat"}, "ground_state": {"method": "r²SCAN+rVV10", "program": "dft", "energy_above_hull_meV_per_atom": 5, "magnetic_order": "none"}, "notes_on_the_results": {"notes": ["By Löwdin's projections, Sb1's p orbital along the axis of Vzz holds 1.63 electrons, and the two across it 1.66 each on average; Sb2's p orbital along the axis of Vzz holds 1.57 electrons, and the two across it 1.59 each on average. These counts move charge from anions to cations, so they compare only between sites with like neighbours, and to about 0.03 electron. In our tests an imbalance of under 0.2 electron followed the gradient poorly."]}, "run_times": {"this_property": ["r²SCAN+rVV10 single point with electric field gradients (10 atoms, 192 k-points): 20 s on 4 vCPUs (AMD EPYC).", "r²SCAN+rVV10 single point (10 atoms, 192 k-points): 22 s on 4 vCPUs (AMD EPYC).", "Together these used 2.8 vCPU-minutes."]}}